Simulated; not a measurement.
{"formula": "KVHSe2O7", "space_group": "P2_1/m", "property": "infrared spectrum", "method": {"name": "r²SCAN+U (U = 1 eV on V), from the harmonic vibrations at Γ and the Born charges, with those charges from Berry phases, and with the electronic permittivity in HSE06", "program": "dft", "known_error": "In our tests of r²SCAN on 200 measured infrared and Raman lines of 41 crystals, half of the frequencies were within 1.6% and nine in ten within 7%, soft ones worst, but no intensity was compared with a measurement; none of those tests was on a magnet."}, "notes": ["In our tests HSE06's electronic permittivity was 5% below the measured one in MnO, and 7 to 25% below PBEsol+U's in four oxides.", "By symmetry, the optical modes are 18Ag + 15Bg, seen in Raman spectra alone; and 17Au + 19Bu, seen in infrared spectra alone.", "Only a few kinds of bond are examined in naming a mode's motion, so it may also stretch others.", "The lines are at their harmonic, transverse frequencies, and a negative one is imaginary. Stability away from Γ wasn't calculated. Intensities are areas, averaged over directions and for a mole of the formula as it's written. A relative one has the largest as 100, and is null where symmetry forbids the line. Brackets give the direction of the field that is absorbed. Only the main shares of the kinetic energy are given.", "The remaining notes are on the crystal's structure and ground state.", "r²SCAN+U can choose the wrong magnetic order, or give one to a crystal that really has none.", "A U can give moments to a compound with one d electron that really has none, as it does the metal SrVO₃, and VO₂, whose ions really pair."], "caution": "Some of these results are doubtful; see the notes after them.", "values": {"infrared_active_lines": 36, "strongest_line_cm-1": null, "as_calculated_for_the_unstable_structure": {"strongest_line_cm-1": null, "its_intensity_km_per_mol": null, "total_intensity_km_per_mol": 21302, "highest_polar_longitudinal_frequency_cm-1": 1488, "lines": [{"frequency_cm-1": -600, "symmetry": "Au (∥ b)", "relative_intensity": 2, "raman_active": false, "kinetic_energy": "H 61%, O 28%", "motion": "stretches O–H antisymmetrically"}, {"frequency_cm-1": -558, "symmetry": "Bu (⊥ b)", "relative_intensity": 100, "raman_active": false, "kinetic_energy": "H 53%, O 32%", "motion": "stretches O–H antisymmetrically"}, {"frequency_cm-1": 75, "symmetry": "Ag", "relative_intensity": null, "raman_active": true, "kinetic_energy": "O 34%, K 32%, Se 22%"}, {"frequency_cm-1": 77, "symmetry": "Au (∥ b)", "relative_intensity": 0, "raman_active": false, "kinetic_energy": "Se 64%, O 35%"}, {"frequency_cm-1": 77, "symmetry": "Ag", "relative_intensity": null, "raman_active": true, "kinetic_energy": "O 29%, K 27%, Se 26%"}, {"frequency_cm-1": 83, "symmetry": "Bu (⊥ b)", "relative_intensity": 0, "raman_active": false, "kinetic_energy": "K 40%, O 34%"}, {"frequency_cm-1": 103, "symmetry": "Au (∥ b)", "relative_intensity": 0, "raman_active": false, "kinetic_energy": "Se 67%, O 33%"}, {"frequency_cm-1": 104, "symmetry": "Bg", "relative_intensity": null, "raman_active": true, "kinetic_energy": "Se 54%, O 33%"}, {"frequency_cm-1": 115, "symmetry": "Bg", "relative_intensity": null, "raman_active": true, "kinetic_energy": "Se 50%, O 26%, K 19%"}, {"frequency_cm-1": 115, "symmetry": "Ag", "relative_intensity": null, "raman_active": true, "kinetic_energy": "K 71%, O 15%"}, {"frequency_cm-1": 123, "symmetry": "Au (∥ b)", "relative_intensity": 0, "raman_active": false, "kinetic_energy": "K 57%, O 34%"}, {"frequency_cm-1": 124, "symmetry": "Ag", "relative_intensity": null, "raman_active": true, "kinetic_energy": "O 38%, Se 28%, V 20%"}, {"frequency_cm-1": 127, "symmetry": "Bu (⊥ b)", "relative_intensity": 1, "raman_active": false, "kinetic_energy": "K 81%"}, {"frequency_cm-1": 136, "symmetry": "Bg", "relative_intensity": null, "raman_active": true, "kinetic_energy": "Se 51%, O 39%"}, {"frequency_cm-1": 141, "symmetry": "Bu (⊥ b)", "relative_intensity": 0, "raman_active": false, "kinetic_energy": "O 47%, Se 33%"}, {"frequency_cm-1": 142, "symmetry": "Ag", "relative_intensity": null, "raman_active": true, "kinetic_energy": "K 42%, Se 36%, O 16%"}, {"frequency_cm-1": 153, "symmetry": "Bu (⊥ b)", "relative_intensity": 0, "raman_active": false, "kinetic_energy": "K 39%, Se 34%, O 23%"}, {"frequency_cm-1": 157, "symmetry": "Bg", "relative_intensity": null, "raman_active": true, "kinetic_energy": "K 55%, O 28%"}, {"frequency_cm-1": 167, "symmetry": "Ag", "relative_intensity": null, "raman_active": true, "kinetic_energy": "Se 58%, O 29%"}, {"frequency_cm-1": 176, "symmetry": "Au (∥ b)", "relative_intensity": 0, "raman_active": false, "kinetic_energy": "O 67%, K 25%"}, {"frequency_cm-1": 186, "symmetry": "Bg", "relative_intensity": null, "raman_active": true, "kinetic_energy": "O 73%, V 15%"}, {"frequency_cm-1": 198, "symmetry": "Au (∥ b)", "relative_intensity": 0, "raman_active": false, "kinetic_energy": "O 79%, Se 18%"}, {"frequency_cm-1": 201, "symmetry": "Bu (⊥ b)", "relative_intensity": 0, "raman_active": false, "kinetic_energy": "O 81%"}, {"frequency_cm-1": 202, "symmetry": "Ag", "relative_intensity": null, "raman_active": true, "kinetic_energy": "O 50%, Se 24%, V 22%"}, {"frequency_cm-1": 203, "symmetry": "Bg", "relative_intensity": null, "raman_active": true, "kinetic_energy": "O 69%, Se 29%"}, {"frequency_cm-1": 233, "symmetry": "Au (∥ b)", "relative_intensity": 0, "raman_active": false, "kinetic_energy": "O 83%", "motion": "shifts HO₂ groups"}, {"frequency_cm-1": 233, "symmetry": "Bu (⊥ b)", "relative_intensity": 0, "raman_active": false, "kinetic_energy": "V 46%, O 30%, Se 24%"}, {"frequency_cm-1": 236, "symmetry": "Ag", "relative_intensity": null, "raman_active": true, "kinetic_energy": "O 65%, Se 24%"}, {"frequency_cm-1": 248, "symmetry": "Au (∥ b)", "relative_intensity": 0, "raman_active": false, "kinetic_energy": "O 92%"}, {"frequency_cm-1": 249, "symmetry": "Bu (⊥ b)", "relative_intensity": 0, "raman_active": false, "kinetic_energy": "O 83%"}, {"frequency_cm-1": 264, "symmetry": "Bg", "relative_intensity": null, "raman_active": true, "kinetic_energy": "O 81%"}, {"frequency_cm-1": 270, "symmetry": "Bu (⊥ b)", "relative_intensity": 0, "raman_active": false, "kinetic_energy": "O 95%"}, {"frequency_cm-1": 274, "symmetry": "Ag", "relative_intensity": null, "raman_active": true, "kinetic_energy": "O 83%"}, {"frequency_cm-1": 298, "symmetry": "Bg", "relative_intensity": null, "raman_active": true, "kinetic_energy": "O 89%"}, {"frequency_cm-1": 317, "symmetry": "Ag", "relative_intensity": null, "raman_active": true, "kinetic_energy": "O 75%, V 17%"}, {"frequency_cm-1": 338, "symmetry": "Bu (⊥ b)", "relative_intensity": 1, "raman_active": false, "kinetic_energy": "O 55%, V 35%"}, {"frequency_cm-1": 347, "symmetry": "Au (∥ b)", "relative_intensity": 6, "raman_active": false, "kinetic_energy": "O 61%, V 37%"}, {"frequency_cm-1": 364, "symmetry": "Ag", "relative_intensity": null, "raman_active": true, "kinetic_energy": "O 78%, V 20%"}, {"frequency_cm-1": 379, "symmetry": "Au (∥ b)", "relative_intensity": 0, "raman_active": false, "kinetic_energy": "O 68%, V 23%"}, {"frequency_cm-1": 386, "symmetry": "Bg", "relative_intensity": null, "raman_active": true, "kinetic_energy": "O 59%, V 39%"}, {"frequency_cm-1": 415, "symmetry": "Bu (⊥ b)", "relative_intensity": 3, "raman_active": false, "kinetic_energy": "O 91%"}, {"frequency_cm-1": 451, "symmetry": "Bg", "relative_intensity": null, "raman_active": true, "kinetic_energy": "O 84%"}, {"frequency_cm-1": 472, "symmetry": "Ag", "relative_intensity": null, "raman_active": true, "kinetic_energy": "O 74%, V 19%"}, {"frequency_cm-1": 476, "symmetry": "Au (∥ b)", "relative_intensity": 3, "raman_active": false, "kinetic_energy": "O 81%"}, {"frequency_cm-1": 493, "symmetry": "Bu (⊥ b)", "relative_intensity": 1, "raman_active": false, "kinetic_energy": "O 89%"}, {"frequency_cm-1": 501, "symmetry": "Au (∥ b)", "relative_intensity": 0, "raman_active": false, "kinetic_energy": "O 84%, Se 15%"}, {"frequency_cm-1": 525, "symmetry": "Bg", "relative_intensity": null, "raman_active": true, "kinetic_energy": "O 69%, V 16%"}, {"frequency_cm-1": 527, "symmetry": "Ag", "relative_intensity": null, "raman_active": true, "kinetic_energy": "O 84%"}, {"frequency_cm-1": 565, "symmetry": "Bu (⊥ b)", "relative_intensity": 2, "raman_active": false, "kinetic_energy": "O 67%, V 23%"}, {"frequency_cm-1": 575, "symmetry": "Bg", "relative_intensity": null, "raman_active": true, "kinetic_energy": "O 87%"}, {"frequency_cm-1": 591, "symmetry": "Ag", "relative_intensity": null, "raman_active": true, "kinetic_energy": "O 88%"}, {"frequency_cm-1": 666, "symmetry": "Au (∥ b)", "relative_intensity": 12, "raman_active": false, "kinetic_energy": "O 80%, Se 19%", "motion": "stretches Se–O"}, {"frequency_cm-1": 683, "symmetry": "Bg", "relative_intensity": null, "raman_active": true, "kinetic_energy": "O 83%, Se 17%", "motion": "stretches Se–O"}, {"frequency_cm-1": 700, "symmetry": "Ag", "relative_intensity": null, "raman_active": true, "kinetic_energy": "O 82%, Se 16%", "motion": "stretches Se–O"}, {"frequency_cm-1": 761, "symmetry": "Bg", "relative_intensity": null, "raman_active": true, "kinetic_energy": "O 88%", "motion": "stretches Se–O"}, {"frequency_cm-1": 781, "symmetry": "Bu (⊥ b)", "relative_intensity": 2, "raman_active": false, "kinetic_energy": "O 87%", "motion": "stretches Se–O"}, {"frequency_cm-1": 781, "symmetry": "Au (∥ b)", "relative_intensity": 0, "raman_active": false, "kinetic_energy": "O 89%", "motion": "stretches Se–O"}, {"frequency_cm-1": 787, "symmetry": "Ag", "relative_intensity": null, "raman_active": true, "kinetic_energy": "O 89%", "motion": "stretches Se–O"}, {"frequency_cm-1": 808, "symmetry": "Bu (⊥ b)", "relative_intensity": 0, "raman_active": false, "kinetic_energy": "O 86%", "motion": "stretches Se–O"}, {"frequency_cm-1": 851, "symmetry": "Bg", "relative_intensity": null, "raman_active": true, "kinetic_energy": "O 91%", "motion": "stretches Se–O"}, {"frequency_cm-1": 855, "symmetry": "Ag", "relative_intensity": null, "raman_active": true, "kinetic_energy": "O 91%", "motion": "stretches Se–O"}, {"frequency_cm-1": 896, "symmetry": "Bu (⊥ b)", "relative_intensity": 6, "raman_active": false, "kinetic_energy": "O 79%, V 21%", "motion": "stretches V–O"}, {"frequency_cm-1": 897, "symmetry": "Au (∥ b)", "relative_intensity": 3, "raman_active": false, "kinetic_energy": "O 49%, H 37%", "motion": "stretches Se–O"}, {"frequency_cm-1": 898, "symmetry": "Ag", "relative_intensity": null, "raman_active": true, "kinetic_energy": "O 78%, V 21%", "motion": "stretches V–O"}, {"frequency_cm-1": 971, "symmetry": "Bu (⊥ b)", "relative_intensity": 15, "raman_active": false, "kinetic_energy": "H 45%, O 41%"}, {"frequency_cm-1": 1085, "symmetry": "Au (∥ b)", "relative_intensity": 0, "raman_active": false, "kinetic_energy": "H 97%", "motion": "bends HO₂ groups"}, {"frequency_cm-1": 1088, "symmetry": "Bu (⊥ b)", "relative_intensity": 1, "raman_active": false, "kinetic_energy": "H 97%", "motion": "bends HO₂ groups"}, {"frequency_cm-1": 1483, "symmetry": "Au (∥ b)", "relative_intensity": 0, "raman_active": false, "kinetic_energy": "H 95%", "motion": "bends HO₂ groups"}, {"frequency_cm-1": 1486, "symmetry": "Bu (⊥ b)", "relative_intensity": 0, "raman_active": false, "kinetic_energy": "H 95%", "motion": "bends HO₂ groups"}]}}, "structure": {"cell": {"a": 4.08, "b": 10.468, "c": 7.846, "beta": 96.7}, "sites": [["K", "2e", 0.4018, 0.25, 0.9445], ["V", "2e", 0.5538, 0.25, 0.4425], ["H", "2a", 0, 0, 0], ["Se", "4f", 0.2058, 0.5109, 0.3098], ["O", "2e", 0.9527, 0.25, 0.4527], ["O", "4f", 0.114, 0.5739, 0.1082], ["O", "4f", 0.4274, 0.1205, 0.2606], ["O", "4f", 0.4879, 0.1169, 0.6193]], "relaxed_in": "r²SCAN+U (U = 1 eV on V)", "starting_structure": "a calculated one from the Materials Project"}, "ground_state": {"method": "r²SCAN+U", "program": "dft", "energy_above_hull_meV_per_atom": 0, "magnetic_order": "antiferromagnetic"}, "notes_on_the_results": {"notes": ["The mode at 558i cm⁻¹ would give the strongest line if its frequency were real. No line or strength counts as a value, since the structure is unstable.", "The Born charges, as means over directions and each element's atoms, are 1.25 for K, 3.92 for V, 1.31 for H, 2.91 for Se and −1.76 for O. A line's dipole needn't follow from the mean Born charges, since their principal values run from 2.74 to 4.92 for V, from −0.01 to 3.63 for H, from 1.83 to 3.51 for Se and from −3.51 to −0.63 for O.", "An imaginary frequency means that in r²SCAN+U the crystal would distort along that vibration. Moving the atoms along the vibration at 600i cm⁻¹ would lower the space group to P2_1.", "A proton lies in a short hydrogen bond, which harmonic vibrations describe poorly."]}, "run_times": {"this_property": ["r²SCAN+U finite-difference Γ-point phonons with their ground state (24 atoms, 48 k-points, spin-polarised): 18 min on 16 vCPUs (AMD EPYC).", "r²SCAN+U single point with Berry-phase polarisation, 40 runs (24 atoms, 84 k-points, spin-polarised): 24 to 55 s each on 16 vCPUs (AMD EPYC), summing to 23 min.", "HSE06 single point (24 atoms, 20 k-points, spin-polarised): 8.0 min on 16 vCPUs (AMD EPYC).", "HSE06 DFPT permittivity and Born charges with their ground state (24 atoms, 20 k-points, further k-points of its own for the field's response, spin-polarised): 6.0 min on 32 vCPUs (AMD EPYC).", "Together these used 16 vCPU-hours."]}}